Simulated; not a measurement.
{"formula": "SbCl3F2", "space_group": "I-4", "property": "band gap", "method": {"name": "HSE06, without phonons or spin–orbit coupling, but for the values that name the coupling", "program": "dft", "known_error": ""}, "notes": ["The change that spin–orbit coupling makes to the gap is from HSE06 made self-consistent with it.", "Coordinates of k are in the reciprocal axes of the conventional cell."], "structure": {"cell": {"a": 12.787, "c": 7}, "sites": [["Sb", "8g", 0.0459, 0.2234, 0.0198], ["Cl", "8g", 0.04, 0.1838, 0.3403], ["Cl", "8g", 0.0649, 0.635, 0.0166], ["Cl", "8g", 0.1941, 0.7049, 0.4908], ["F", "8g", 0.0394, 0.2056, 0.7536], ["F", "8g", 0.0798, 0.8786, 0.0037]], "relaxed_in": "r²SCAN+rVV10", "starting_structure": "a measured one from the Crystallography Open Database"}, "values": {"band_gap_eV": 3.36, "gap_type": "indirect", "valence_top_at": "zone-boundary point k = (1, 0, 0)", "conduction_bottom_at": "Γ", "least_direct_gap_eV": 3.42, "least_direct_gap_at": "Γ", "band_gap_with_spin_orbit_eV": 3.35, "least_direct_gap_with_spin_orbit_eV": 3.4}, "ground_state": {"method": "r²SCAN+rVV10", "program": "dft", "energy_above_hull_meV_per_atom": 0, "band_gap_eV": 2.44, "band_gap_with_spin_orbit_eV": 2.44, "magnetic_order": "none"}, "notes_on_the_results": {"notes": ["The remaining notes are on the crystal's structure and ground state.", "Its volume ends 8% smaller and its cell's c ends 8% shorter than in the measured structure from which it began. The calculation leaves out thermal and zero-point expansion."]}, "run_times": {"this_property": ["HSE06 single point with band energies (24 atoms, 24 k-points, bands at 1 k-point): 32 s on 32 vCPUs (Intel Xeon).", "HSE06 single point with band energies (24 atoms, 3×3×3 k-mesh, bands at 1 k-point): 31 s on 16 vCPUs (Intel Xeon).", "HSE06+SOC single point with band energies (24 atoms, 3×3×3 k-mesh, bands at 1 k-point): 3.5 min on 32 vCPUs (Intel Xeon).", "Together these used 2.3 vCPU-hours."]}}